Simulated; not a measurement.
{"formula": "Hf2Ru5InB2", "space_group": "P4/mbm", "property": "electric field gradients and quadrupole couplings", "method": {"name": "r²SCAN", "program": "dft", "known_error": "In our tests on 74 crystals, 83 quadrupole couplings of various elements lay typically 10% from the measured ones, and within 25% four times in five, though small ones can be far off."}, "notes": ["The gradients are for atoms at rest. Vzz is the tensor's principal value of largest size. A coupling is the size of eQVzz/h, for the isotope's tabulated quadrupole moment Q (Stone, IAEA, INDC(NDS)-0833, 2021). A site's number counts its element's sites in the structure's order.", "Spin–orbit coupling is left out, which can move the gradients at and beside Hf and In. In our tests it moved some heavy elements' by next to nothing, and Bi's in Bi₂Se₃ by over half."], "values": {"sites": {"Hf": {"Vzz_1e21_V_per_m2": -6.42, "asymmetry": 0.41, "isotope": "177Hf", "quadrupole_coupling_size_MHz": 524, "highest_NQR_line_MHz": 110}, "Ru1": {"Vzz_1e21_V_per_m2": -6.2, "asymmetry": 0.33, "isotope": "101Ru", "quadrupole_coupling_size_MHz": 69.0, "highest_NQR_line_MHz": 20.3}, "Ru2": {"Vzz_1e21_V_per_m2": null}, "In": {"Vzz_1e21_V_per_m2": 4.28, "asymmetry": 0.0, "Vzz_axis": "along c", "isotope": "115In", "quadrupole_coupling_size_MHz": 80.0, "highest_NQR_line_MHz": 13.3}, "B": {"Vzz_1e21_V_per_m2": 0.23, "asymmetry": 0.25, "isotope": "11B", "quadrupole_coupling_size_MHz": 0.23, "highest_NQR_line_MHz": 0.116}}}, "structure": {"cell": {"a": 9.45, "c": 3.094}, "sites": [["Hf", "4g", 0.1755, 0.6755, 0], ["Ru", "2c", 0, 0.5, 0.5], ["Ru", "8j", 0.0717, 0.2225, 0.5], ["In", "2a", 0, 0, 0], ["B", "4g", 0.3775, 0.8775, 0]], "relaxed_in": "r²SCAN", "starting_structure": "a calculated one from the Alexandria database"}, "ground_state": {"method": "r²SCAN", "program": "dft", "energy_above_hull_meV_per_atom": 0, "magnetic_order": "none"}, "notes_on_the_results": {"notes": ["In 10²¹ V/m², Vzz comes out as +1.25 (asymmetry 0.56) at Ru2. That isn't given as a value, since it changes much with the k-points.", "By Löwdin's projections, In's p orbital along the axis of Vzz holds 0.72 electrons, and the two across it 0.84 each on average. These counts move charge from anions to cations, so they compare only between sites with like neighbours, and to about 0.03 electron. In our tests an imbalance of under 0.2 electron followed the gradient poorly.", "At Hf, Ru1 and B, a coarser mesh of k-points may change the gradient by up to a quarter, or by 0.04 × 10²¹ V/m² where it is small."]}, "run_times": {"this_property": ["r²SCAN single point with electric field gradients, 2 runs (20 atoms): 20 s (650 k-points) and 37 s (324 k-points) on 16 vCPUs.", "r²SCAN single point (20 atoms, 324 k-points): 20 s on 16 vCPUs (AMD EPYC).", "Together these used 21 vCPU-minutes."]}}